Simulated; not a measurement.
{"formula": "RbBa2TeO6", "space_group": "P2_1/c", "property": "orbital make-up of the electronic states", "method": {"name": "r²SCAN, with Löwdin's projections of the states", "program": "our DFT code", "known_error": "In our tests on 61 crystals, our DFT code and VASP agreed within 0.05 eV on a centre and 1 point on a share nine times in ten, but another choice of orbitals often changes a share by 10 to 60% of itself, and typically moves a centre by 0.1 eV, or by 0.3 for an early metal's d and 0.7 for a metal's p."}, "notes": ["Our DFT code projects the states on free atoms' orbitals, made orthogonal by Löwdin's method, and our own script averages over energy, so counts and shares are approximate.", "A shell's centre is the mean energy of the middle 80% of its filled states, over all its element's atoms, and its marks are the means around their 10% and 90% points. Its count includes its share of the bonds, so a formally empty shell has one too.", "What a shell has below the lowest energy that is counted, as in the 2s bands of N, O and F, is left out, so its count can be short.", "Densities of states are of both spins, and are converged to about 5%, except beside narrow peaks and in dips. Those at the Fermi level are averaged over about 0.1 eV, so beside a steep edge they take in its tail.", "The empty d shell of Rb isn't projected on, though those of Ca, Sr and Ba are. So the other atoms' figures take in part of that weight, and can read up to about a fifth higher than they would beside one of those three.", "The rest of the states lies in shells that aren't named, such as most elements' outer s, or in no orbital, as between the atoms. Most metals' empty p shells aren't projected on, so their neighbours' counts and shares take in part of that weight.", "The empty d shell of Ba is projected on for the shares, and not for the counts.", "The d shell of Ba is wide enough to take in part of the neighbours' states, so its weight at the Fermi level can be too high.", "These states are calculated without spin–orbit coupling, which would split Ba 5p, Rb 4p and Te 5p.", "The remaining notes are on the crystal's structure and ground state.", "Without a U, r²SCAN can turn an insulating oxide or halide with moments into a metal.", "r²SCAN can give a metal moments that are too large, or that the real one lacks, and can choose the wrong order."], "structure": {"cell": {"a": 6.164, "b": 6.549, "c": 10.641, "beta": 124.12}, "sites": [["Rb", "2a", 0, 0, 0], ["Ba", "4e", 0.2266, 0.0505, 0.7429], ["Te", "2d", 0.5, 0, 0.5], ["O", "4e", 0.2067, 0.1562, 0.4647], ["O", "4e", 0.2813, 0.7427, 0.9286], ["O", "4e", 0.4, 0.0607, 0.2971]], "relaxed_in": "r²SCAN", "starting_structure": "a calculated one from the Alexandria database"}, "values": {"filled_shells": {"Rb 4p": {"electrons_per_atom": 5.9, "centre_eV": -9.18, "lower_mark_eV": -9.5, "upper_mark_eV": -8.4}, "Ba 5p": {"electrons_per_atom": 5.9, "centre_eV": -10.7, "lower_mark_eV": -10.9, "upper_mark_eV": -9.8}, "Te 5s": {"electrons_per_atom": 0.7, "centre_eV": -8.4, "lower_mark_eV": -10.3, "upper_mark_eV": -7.9}, "Te 5p": {"electrons_per_atom": 1.2, "centre_eV": -4.5, "lower_mark_eV": -4.8, "upper_mark_eV": -4.2}, "O 2p": {"electrons_per_atom": 5.1, "centre_eV": -1.76, "lower_mark_eV": -5.0, "upper_mark_eV": -0.5}}, "states_at_the_fermi_level_per_eV_per_atom": 0.29, "mean_states_per_eV_per_atom_in_ranges_from_the_fermi_level": {"−1.5 to 0 eV": 1.12, "−0.3 to 0 eV": 0.66, "0 to 0.3 eV": 0.33, "0 to 1.5 eV": 0.067}, "shares_at_the_fermi_level_percent": {"O 2p": 95, "Ba 5d": 2, "the rest": 2}, "states_at_the_fermi_level_per_eV_per_atom_of_its_element": {"Ba 5d": 0.031, "Te 5s": 0.0, "Te 5p": 0.001, "O 2p": 0.45}}, "ground_state": {"method": "r²SCAN", "program": "our DFT code", "energy_above_hull_meV_per_atom": 89, "magnetic_order": "ferromagnetic"}, "notes_on_the_results": {"notes": ["Energies are from the Fermi level, and states are counted down to −12 eV, or −17 for Rb 4p, Ba 5p and Te 5s. A shell may have gaps between its marks, so its centre is a mean and needn't be a level. Weight in a distant band can pull a mark far out, and the centre too.", "Within 1.5 eV of the Fermi level the density of states, per eV and atom and averaged over about 0.1 eV, is highest (1.67) at −0.95 eV. It stays above half of that from −1.78 to −0.68 eV, which reaches beyond those 1.5 eV. Within 1.5 eV of the Fermi level it is lowest (0.000) at the upper end of that range."]}, "run_times": {"this_property": ["Our DFT code, r²SCAN single point with density of states, 2 runs (20 atoms, 144 k-points, 880-point k-mesh for the density of states, spin-polarised): 4.1 to 5.1 min each on 16 vCPUs (Intel Xeon).", "Of these, the runs added for the analysis of the shells (methods run: r²SCAN) used 65 vCPU-minutes.", "Of these, the runs added for the analysis of the Fermi level (methods run: r²SCAN) used 82 vCPU-minutes.", "A calculation may also rest on runs that weren't added for it."]}}